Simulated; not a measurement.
{"formula": "Li2Ti6O13", "space_group": "C2/m", "property": "point defect", "of": {"defect": "O vacancy", "site": ["O", "4i", 0.1584, 0, 0.9049]}, "method": {"name": "r²SCAN supercell at one k-point, searched from several starting structures in PBEsol, corrected for its size, and set against HSE06's band edges", "program": "VASP 6.6.1, with our DFT code for the band edges and the permittivity, and pydefect 0.10.1 for the correction", "known_error": "Seven anion vacancies' levels were 0.6 eV from measured ones on average; formation energies were 0.5 eV off for Schottky and Frenkel pairs, nearly all in halides, and a like calculation of neutral oxygen vacancies was 0.8 eV off."}, "notes": ["In such a compound of Ti, HSE06's gap may be too wide as well as too narrow, and the levels' depths err with it. The edges' error also passes into the formation energies of charged states, and of those with a shallow or localised carrier.", "The remaining notes are on the crystal's structure and ground state.", "In a wide-gap oxide of Ti, V, Nb, Ta, Mo or W, the gap in r²SCAN is typically 0 to 15% below the measured edge of absorption, by our tests."], "caution": "Some of these results are doubtful; see the notes after them.", "values": {"host_band_gap_eV": 4.63, "stable_charges": [2, 1, 0], "further_charges_may_be_stable": true, "transition_levels": [{"charges": "+2/+1", "above_valence_band_eV": 3.72, "below_conduction_band_eV": 0.91, "kind": "electron localised at the defect"}, {"charges": "+1/0", "above_valence_band_eV": null, "below_conduction_band_eV": null}], "formation_energy_with_fermi_level_at_valence_band_top_eV": {"+2": -5.52, "+1": -1.8, "0": null}, "formation_energy_with_fermi_level_in_mid_gap_eV": -0.89, "growth_for_these_energies": {"favours_the_defect": "most", "chemical_potentials_from_elements_at_0_K_eV": {"O": -3.68}, "in_equilibrium_with": ["the phases into which the crystal would decompose, in its place", "solid TiO₂ from the Materials Project", "solid Li₂TiO₃ from the Materials Project", "solid Li₅Ti₇O₁₆ (structure by analogy)"]}, "opposite_growth": {"chemical_potentials_from_elements_at_0_K_eV": {"O": -1.1}, "in_equilibrium_with": ["the phases into which the crystal would decompose, in its place", "O₂ gas at 1000 K and 1 bar"], "adds_to_formation_energy_eV": 2.58}, "unpaired_electrons": {"+2": 0, "+1": 1}, "capture_of_a_carrier": {"charge_before": 1, "captures": "hole", "zero_phonon_line_eV": 3.72, "relaxation_energy_eV": 0.97, "mean_phonon_energy_meV": 83, "huang_rhys_factor": 11.7, "classical_barrier_to_nonradiative_capture_eV": 1.95, "emission_peak_if_radiative_eV": 2.75, "emission_width_at_300_K_eV": 0.69}}, "structure": {"cell": {"a": 15.377, "b": 3.743, "c": 9.163, "beta": 99.5}, "sites": [["Li", "4i", 0.049, 0, 0.7527], ["Ti", "4i", 0.115, 0, 0.0939], ["Ti", "4i", 0.167, 0, 0.4354], ["Ti", "4i", 0.2295, 0, 0.7711], ["O", "2a", 0, 0, 0], ["O", "4i", 0.0736, 0, 0.2879], ["O", "4i", 0.1292, 0, 0.6129], ["O", "4i", 0.1584, 0, 0.9049], ["O", "4i", 0.2389, 0, 0.2432], ["O", "4i", 0.2958, 0, 0.5725], ["O", "4i", 0.3531, 0, 0.8878]], "relaxed_in": "r²SCAN", "starting_structure": "a measured one from the Crystallography Open Database"}, "ground_state": {"method": "r²SCAN", "program": "our DFT code", "energy_above_hull_meV_per_atom": 27, "magnetic_order": "none"}, "notes_on_the_results": {"notes": ["Charges from +2 to 0 were calculated, in a supercell of 63 atoms whose images lie 9.5 Å apart. There, at one mean-value k-point, away from Γ, VASP relaxed seven defect structures with PBEsol, and then, with r²SCAN, the best at each charge that the defect held. A relaxation stops, often at its first step in the second functional, once it is predicted to gain under 4 meV more in the first or 8 meV in the second, and that gain is counted. One that runs out of steps may have up to 50 meV left. The size correction (after Kumagai and Oba) uses a static permittivity of 15 to 43 by axis. Of three sites it is on the one that is lowest at a charge of +2, by 0.06 and 0.88 eV in PBEsol. Its other charges were started only there, and on another site its levels may differ. Of the seven sites that O has, only three were calculated.", "Aligned by the mean electrostatic potential, HSE06's valence-band top lies 0.66 eV below r²SCAN's, and its conduction-band bottom 0.57 eV above r²SCAN's, whose gap is 3.41 eV with the supercell's settings. Unless it is said below, a deep level stays put while those edges move, so its depth changes by that edge's shift.", "At the level (+2/+1) the electron is localised on a single Ti (one with 5 O neighbours). Its energy is taken from the orbital that it fills, in the distorted cell with that orbital empty, since r²SCAN would spread it out, and moves with the conduction-band bottom from r²SCAN to HSE06. The level (+1/0) isn't given: a further electron may well be held like the one before it, but this method can't show how deeply. It isn't known whether the defect can turn negative.", "At a charge of +2, its 2 nearest Ti (at first 1.77 to 1.96 Å away) move about 0.35 Å outwards, and its nearest Li (at first 2.00 Å away) moves about 0.25 Å outwards. At a charge of +1 the defect has the localised electron. 82% of its orbital is on one Ti. The Ti's 5 bonds to O, of 1.85 to 1.95 Å, lengthen by between 0.02 and 0.12 Å.", "These energies put the crystal 27 meV per atom above its competing phases of other formulas, which is within the functional's error, so it is taken as level with them, which narrows the chemical potentials' range or fixes them.", "At a charge of +1 the defect can capture a hole from the valence-band top, which frees 3.72 eV. The atoms then move, by 1.7 amu^½ Å in mass-weighted distance, and give 0.97 eV to phonons, so the emission peaks at 2.75 eV. Of that relaxation, 0.39 eV is the correction for the cell's size, mostly for the ions' polarisation beyond it. The motion and its forces are only those within the cell. By the forces that set off that motion, the phonons' mean energy is 83 meV, and so the Huang–Rhys factor is 12. That makes the band 0.67 eV wide at half its height in the cold, and 0.69 eV at 300 K. The two states' parabolas cross 1.9 eV up, which is the classical barrier to capture without light. Any error in HSE06's gap passes into these energies. Stiff modes rule the phonons' mean energy, so the Huang–Rhys factor is a lower bound. The hole is taken from its band's edge, though by this method it first traps itself in this crystal, by 0.76 eV, which would lower the zero-phonon line by as much. In our tests in GaN, this method's emission peaks were 0.15 to 0.9 eV too low.", "By this method an electron also traps itself in the perfect crystal, by 0.43 eV, so no more than the rest of its depth binds it to the defect.", "These numbers aren't settled, and are only for information. With the Fermi level at the valence-band top, the formation energy came out at 2.74 eV or less at a charge of 0. A bound isn't a run's energy, but that of the next charge with a weakly bound carrier added.", "O₂ is taken as no richer than at 1000 K and 1 bar, and all else is at 0 K. With the Fermi level less than 2.76 eV above the valence-band top its energy is below zero, so it would form until it had pushed the Fermi level back."]}, "run_times": {"this_property": ["Our DFT code, r²SCAN single point (21 atoms, 36 k-points): 12 s on 4 vCPUs (Intel Xeon).", "Our DFT code, HSE06 single point with band energies (21 atoms, 25 k-points, bands at 5 k-points): 92 s on 16 vCPUs (Intel Xeon).", "Our DFT code, r²SCAN single point with band energies (21 atoms, 80 k-points, bands at 4 k-points): 22 s on 4 vCPUs (Intel Xeon).", "Our DFT code, r²SCAN DFPT Γ-point phonons, permittivity and Born charges with their ground state (21 atoms, 36 k-points, further k-points of its own for the field's response): 48 s on 16 vCPUs (AMD EPYC).", "pydefect, finite-size charge corrections, 11 runs: 2 to 3 s each on 4 vCPUs, summing to 28 s.", "Its runs, timed or not, include those on the perfect crystal, and any on an element, but not those behind its hull of competing phases."]}}